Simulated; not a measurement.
{"material": "Fm-3m VN(100) on I4/mmm MoSi₂(001)", "family": "joints between two conductors", "design": {"substrate": "MoSi2", "film": "VN", "fit": 1}, "method": "One abrupt interface between two stoichiometric slabs in vacuum, at 0 K, with the film strained to the substrate. Indices are on the axes of each space group's standard setting. Each crystal was relaxed beforehand in r²SCAN+rVV10 in VASP. The learned potential PET-MAD ranked its faces and endings, and with D3 chose the arrangement, and but for magnetic metals and some other magnets set the film's thinning and inner displacements and each slab's far face, which DFT holds as they are. r²SCAN+rVV10 in our DFT code (PAW, 480 eV, dipole correction) relaxed up to 6 Å on each side of the interface, and the same atoms of each slab alone, for up to three pairs of endings. The values are those of the pair with the highest work of separation less the cost of its two cuts, which is the potential's less what the bare slabs gain in DFT.", "check_against_measurements": {"summary": "The works were compared with published values for 30 pairs. The 6 pairs of solid elements, whose values rest on estimated surface energies, were 0.27 J/m² off (root mean square), but the 24 of a metal on a carbide, nitride or boride, mostly measured as liquid drops and then raised by 28% (the median by which the solid metals' calculated surface energies exceed their liquids' measured surface tensions), were 1.3 J/m² too high on average, and their differences hardly beat predicting none (1.15 against 1.26 J/m²). The work functions of 41 faces, nearly all of elements, were 0.31 eV off, and 0.11 eV too low on average. Works between other compounds, and the distance, are unchecked. About a fifth of the library was added after this comparison: most of its magnets, ordered alloys and semimetals, every crystal of over 24 atoms, and those with Pr, Nd or a noble gas.", "properties": {"work of separation": {"bar": "missed, with an error in a change of 1.18 J/m², against a bar of 0.45 and 1.44 for predicting no change", "least_change_taken_as_resolved": "1.45 J/m²"}, "contact potential": {"bar": "missed, with an error in a change of 0.41 eV, against a bar of 0.30 and 0.82 for predicting no change", "least_change_taken_as_resolved": "0.45 eV"}}}, "warnings": ["VN is taken to have no magnetic order, and so has no spin here, whether or not r²SCAN would give it a moment.", "Nothing tests how far the two crystals would react in time, or whether this interface could be grown. Other faces, endings or oxygen contents can give very different values."], "substrate": {"formula": "MoSi2", "space_group": "I4/mmm", "lattice_lengths_A": [3.198, 3.198, 7.817], "face": "(001)", "cells_in_the_ending": 1, "outer_planes_before_relaxing": "Si, Mo at 1.3 Å, Si at 2.6 Å", "on_the_relaxed_bare_face": "each element's outermost atom lies at a depth of 0.0 Å for Si and 1.2 Å for Mo", "bare_work_function_eV": 4.59}, "film": {"formula": "VN", "space_group": "Fm-3m", "lattice_lengths_A": [4.099, 4.099, 4.099], "face": "(100)", "cells_in_the_ending": 1, "outer_planes_before_relaxing": "VN, VN at 2.0 Å", "on_the_relaxed_bare_face": "each element's outermost atom lies at a depth of 0.0 Å for N and 0.3 Å for V", "note": "The lattice lengths are the unstrained crystal's, and the bare levels the strained film's.", "bare_work_function_eV": 3.75}, "fit": "5 cells of VN(100) on 4 of MoSi₂(001), with [031] along [100], in 40.9 Å² and 96 atoms; the film is strained by −1.3% and −1.3% in the plane and +1.0% along its normal", "values": {"work_of_separation_J_per_m2": 1.66, "shortest_distance_across_A": 1.81, "contact_potential_eV": -0.84}, "standard_errors": {}, "definitions": {"work_of_separation_J_per_m2": "The energy to part the interface into two relaxed slabs, with the film still strained.", "shortest_distance_across_A": "The shortest distance between an atom of the substrate and one of the film.", "contact_potential_eV": "The film's work function less the substrate's, on the bare faces that join."}, "search": ["the learned potential PET-MAD, with D3's dispersion, relaxed 32 placings, and has a work of separation of 1.77 J/m² for this one", "MoSi₂ ends, before relaxing and in one cell of its face, in Si, Mo at 1.3 Å, Si at 2.6 Å", "VN ends, before relaxing and in one cell of its face, in VN, VN at 2.0 Å"], "other_endings": [], "bonding": "shortest distance across 1.81 Å (N–Si, the film's atom first); contacts within 1.17 times their covalent radii and 0.7 Å of both atoms' shortest: N–Si 2.4 per nm² at 1.81 Å, V–Si 12.2 per nm² at 2.47–2.73 Å", "structure": {"cell_A": [[6.396, 0.0, 0.0], [0.0, 6.396, 0.0], [0.0, 0.0, 36.0]], "symbols": "Si Mo Si Si Mo Si Si Mo Si Si Mo Si Si Mo Si Si Mo Si Si Mo Si Si Mo Si Si Mo Si Si Mo Si Si Mo Si Si Mo Si V N V N V N V N V N V N V N V N V N V N V N V N V N V N V N V N V N V N V N V N V N V N V N V N V N V N V N V N V N V N", "substrate_atoms": 36, "positions_from_the_learned_potential_A": [[1.6, 1.6, 6.54], [6.4, 6.39, 7.78], [1.6, 1.6, 9.04], [3.2, 3.2, 10.34], [1.6, 1.6, 11.62], [6.4, 0.0, 12.9], [1.6, 1.6, 14.19], [0.01, 0.03, 15.45], [1.6, 1.6, 16.69], [1.6, 4.79, 6.54], [6.4, 3.2, 7.78], [1.6, 4.8, 9.04], [3.2, 0.0, 10.34], [1.6, 4.8, 11.62], [6.39, 3.2, 12.9], [1.6, 4.8, 14.21], [6.37, 3.2, 15.45], [1.6, 4.8, 16.73], [4.8, 1.6, 6.54], [3.2, 6.39, 7.78], [4.8, 1.6, 9.04], [6.4, 3.2, 10.34], [4.8, 1.6, 11.62], [3.2, 0.0, 12.9], [4.8, 1.6, 14.22], [3.23, 6.39, 15.45], [4.79, 1.59, 16.86], [4.8, 4.79, 6.54], [3.2, 3.2, 7.78], [4.8, 4.8, 9.04], [6.4, 0.0, 10.34], [4.8, 4.8, 11.62], [3.2, 3.2, 12.9], [4.8, 4.8, 14.19], [3.19, 3.17, 15.45], [4.8, 4.8, 16.69], [2.11, 0.5, 29.19], [4.04, 6.26, 29.46], [2.75, 2.41, 27.39], [2.12, 0.5, 27.26], [2.11, 0.5, 25.22], [2.75, 2.42, 25.22], [2.92, 2.2, 23.28], [2.21, 0.32, 23.15], [2.15, 0.41, 21.02], [2.88, 2.26, 21.12], [2.74, 2.21, 19.09], [2.28, 0.27, 19.07], [3.39, 4.34, 29.19], [5.32, 3.7, 29.46], [4.03, 6.25, 27.39], [3.39, 4.33, 27.26], [3.39, 4.34, 25.22], [4.03, 6.26, 25.22], [4.16, 6.09, 23.26], [3.51, 4.16, 23.15], [3.54, 4.21, 21.03], [4.1, 6.12, 21.12], [4.17, 5.94, 19.09], [3.46, 4.1, 19.06], [5.95, 5.62, 29.19], [1.48, 4.98, 29.46], [0.2, 1.13, 27.39], [5.95, 5.61, 27.26], [5.95, 5.62, 25.22], [0.19, 1.14, 25.22], [0.27, 0.91, 23.28], [6.04, 5.41, 23.15], [5.96, 5.4, 21.01], [0.26, 0.94, 21.11], [0.44, 0.98, 19.08], [6.12, 5.48, 19.06], [0.83, 3.06, 29.19], [2.76, 2.42, 29.46], [1.47, 4.97, 27.39], [0.84, 3.05, 27.26], [0.83, 3.06, 25.22], [1.47, 4.98, 25.22], [1.58, 4.75, 23.25], [0.96, 2.85, 23.15], [0.96, 2.82, 21.01], [1.57, 4.8, 21.2], [1.6, 4.78, 19.21], [0.89, 2.92, 19.05], [4.67, 1.78, 29.19], [0.2, 1.14, 29.46], [5.31, 3.69, 27.39], [4.67, 1.78, 27.26], [4.67, 1.78, 25.22], [5.31, 3.7, 25.22], [5.44, 3.44, 23.29], [4.78, 1.59, 23.08], [4.78, 1.61, 20.86], [5.43, 3.5, 21.12], [5.4, 3.64, 19.08], [4.79, 1.59, 18.7]], "relaxed_positions_A": [[1.6, 1.6, 6.54], [6.4, 6.39, 7.78], [1.6, 1.6, 9.04], [3.2, 3.2, 10.34], [1.6, 1.6, 11.62], [6.39, 0.01, 12.93], [1.6, 1.6, 14.23], [0.02, 0.06, 15.51], [1.6, 1.6, 16.74], [1.6, 4.79, 6.54], [6.4, 3.2, 7.78], [1.6, 4.8, 9.04], [3.2, 0.0, 10.34], [1.6, 4.8, 11.62], [6.39, 3.2, 12.93], [1.6, 4.8, 14.23], [6.34, 3.22, 15.51], [1.6, 4.8, 16.7], [4.8, 1.6, 6.54], [3.2, 6.39, 7.78], [4.8, 1.6, 9.04], [6.4, 3.2, 10.34], [4.8, 1.6, 11.62], [3.2, 0.0, 12.93], [4.8, 1.6, 14.23], [3.26, 6.37, 15.51], [4.79, 1.59, 16.87], [4.8, 4.79, 6.54], [3.2, 3.2, 7.78], [4.8, 4.8, 9.04], [6.4, 0.0, 10.34], [4.8, 4.8, 11.62], [3.2, 3.19, 12.93], [4.8, 4.8, 14.23], [3.17, 3.14, 15.51], [4.8, 4.8, 16.74], [2.22, 0.32, 29.26], [4.14, 6.08, 29.52], [2.86, 2.23, 27.46], [2.22, 0.32, 27.32], [2.22, 0.32, 25.28], [2.86, 2.24, 25.28], [2.89, 2.24, 23.31], [2.21, 0.32, 23.2], [2.2, 0.38, 21.03], [2.89, 2.26, 21.16], [2.73, 2.21, 19.12], [2.28, 0.26, 19.04], [3.5, 4.16, 29.26], [5.42, 3.52, 29.52], [4.14, 6.07, 27.46], [3.5, 4.15, 27.32], [3.5, 4.16, 25.28], [4.14, 6.08, 25.28], [4.14, 6.1, 23.31], [3.52, 4.17, 23.2], [3.55, 4.18, 21.03], [4.12, 6.1, 21.16], [4.17, 5.96, 19.13], [3.46, 4.1, 19.03], [6.06, 5.44, 29.26], [1.59, 4.8, 29.52], [0.3, 0.95, 27.46], [6.06, 5.43, 27.32], [6.06, 5.44, 25.28], [0.3, 0.96, 25.28], [0.28, 0.94, 23.31], [6.05, 5.42, 23.19], [5.99, 5.41, 21.02], [0.28, 0.93, 21.15], [0.43, 0.98, 19.12], [6.12, 5.49, 19.03], [0.94, 2.88, 29.26], [2.87, 2.24, 29.52], [1.58, 4.79, 27.46], [0.95, 2.87, 27.32], [0.94, 2.88, 25.28], [1.58, 4.8, 25.28], [1.58, 4.78, 23.3], [0.96, 2.86, 23.19], [0.97, 2.82, 21.02], [1.58, 4.8, 21.22], [1.6, 4.78, 19.18], [0.89, 2.93, 19.03], [4.78, 1.6, 29.26], [0.31, 0.96, 29.52], [5.42, 3.51, 27.46], [4.78, 1.59, 27.32], [4.78, 1.6, 25.28], [5.42, 3.52, 25.28], [5.44, 3.49, 23.32], [4.78, 1.6, 23.14], [4.79, 1.59, 20.88], [5.44, 3.49, 21.15], [5.4, 3.65, 19.12], [4.78, 1.6, 18.68]], "largest_force_eV_per_A": 0.066}, "run_times": ["structure search with the learned potential PET-MAD and D3 (96 atoms): 140 s on 16 vCPUs (Intel Xeon).", "r²SCAN+rVV10 relaxation of a slab in our DFT code, 3 runs (36 to 96 atoms): 84 to 505 s each on 16 vCPUs (Intel Xeon).", "r²SCAN+rVV10 single point of a slab in our DFT code, 3 runs (36 to 96 atoms): 46 to 387 s each on 16 vCPUs (Intel Xeon)."]}